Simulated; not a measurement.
{"formula": "Mn2Pt9Au", "space_group": "P4/mmm", "property": "relaxed structure and formation energy", "method": {"name": "r²SCAN", "program": "our DFT code", "known_error": "On magnetic metals in our tests, it missed measured formation enthalpies by 0.08 eV per atom and volumes by 2% on average. Its competing phases and elements may have used any of our builds. Put on one zero, their energies agreed within 0.13 meV per atom in nine of ten, but about one magnetic run in fifty ended in another state."}, "notes": ["A learned potential took the relaxation's first steps, and DFT finished it. No distortion of lower symmetry was looked for, except any that an order of spins or orbitals brings, so the crystal may be unstable against one.", "The values with spin–orbit coupling rest on a further run, with no atom moved and the spins started along c. All the others leave it out. In our tests on six compounds, our DFT code and VASP differed by 0.01 eV per atom on average in the coupling's effect on the formation energy.", "The hull is built from a list of measured and predicted phases of these elements, in the same method. Most of those were relaxed by a learned potential and then loosely by DFT, which in a few left the potential's cell as it was.", "In our tests the cohesive energies of 22 transition metals missed by 0.4 eV per atom on average, and a compound carries its elements' errors in proportion.", "The states at the Fermi level are averaged over about 0.1 eV.", "A label such as Pt1 counts that element's sites, in the structure's order.", "The formation energy is relative to antiferromagnetic δ-Mn (lower in r²SCAN than its usual form), fcc Pt and fcc Au.", "Our list of phases has no other structure of this formula, so none was compared.", "r²SCAN can give a metal moments that are too large, or that the real one lacks, and can choose the wrong order."], "caution": "Some of these results are doubtful; see the notes after them.", "values": {"formation_energy_eV_per_atom": -0.331, "energy_above_hull_meV_per_atom": 22, "cohesive_energy_eV_per_atom": 5.41, "band_gap_eV": 0.0, "states_at_fermi_level_per_eV_per_atom": 0.85, "unenhanced_sommerfeld_coefficient_mJ_per_K2_per_mol_of_atoms": 2.0, "density_g_per_cm3": 18.74, "volume_Å3_per_atom": 15.23, "magnetic_order": "ferromagnetic", "kind_of_order_is_decided_in_this_method": false, "net_moment_μB_per_formula_unit": 9.59, "formation_energy_with_spin_orbit_eV_per_atom": -0.314, "band_gap_with_spin_orbit_eV": 0.0, "states_at_fermi_level_with_spin_orbit_per_eV_per_atom": 0.89, "dimensions_of_bonding": 3, "is_polar": false, "nearest_neighbours_Å": {"Mn–Pt": 2.73, "Pt–Pt": 2.75, "Pt–Au": 2.78}, "neighbours": {"Mn": "12 Pt (4 at 2.73 and 8 at 2.78 Å) [cuboctahedron]", "Pt1": "4 Au at 2.78 Å and 8 Pt at 2.85 Å [cuboctahedron]", "Pt2": "8 Pt (4 at 2.75 and 4 at 2.78 Å) and 4 Mn at 2.78 Å [cuboctahedron]", "Pt3": "8 Pt (4 at 2.75 and 4 at 2.76 Å) and 4 Mn at 2.78 Å [cuboctahedron]", "Pt4": "2 Mn at 2.73 Å, 8 Pt (2 at 2.76, 4 at 2.78 and 2 at 2.85 Å) and 2 Au at 2.85 Å [cuboctahedron]", "Au": "12 Pt (4 at 2.78 and 8 at 2.85 Å) [cuboctahedron]"}, "shortest_distances_of_other_pairs_Å": {"Mn–Mn": 3.93, "Au–Au": 3.93, "Mn–Au": 3.96}, "lowest_mixture_of_other_formulas": [{"formula": "MnPt5", "space_group": "Cmmm", "share_of_atoms": 0.75, "formation_energy_eV_per_atom": -0.357, "structure_is_from": "Alexandria"}, {"formula": "MnPt3", "space_group": "Pm-3m", "share_of_atoms": 0.167, "formation_energy_eV_per_atom": -0.515, "structure_is_from": "the Materials Project"}, {"formula": "Au", "share_of_atoms": 0.083}], "energy_above_that_mixture_meV_per_atom": 22}, "structure": {"cell": {"a": 3.927, "c": 11.853}, "sites": [["Mn", "2g", 0, 0, 0.3344], ["Pt", "1c", 0.5, 0.5, 0], ["Pt", "2e", 0, 0.5, 0.5], ["Pt", "2h", 0.5, 0.5, 0.3372], ["Pt", "4i", 0, 0.5, 0.1741], ["Au", "1a", 0, 0, 0]], "relaxed_in": "r²SCAN", "before_relaxation": {"source": "a calculated one from the Alexandria database", "space_group": "P4/mmm", "cell": {"a": 3.949, "c": 11.939}, "sites": [["Mn", "2g", 0, 0, 0.3343], ["Pt", "1c", 0.5, 0.5, 0], ["Pt", "2e", 0, 0.5, 0.5], ["Pt", "2h", 0.5, 0.5, 0.338], ["Pt", "4i", 0, 0.5, 0.1755], ["Au", "1a", 0, 0, 0]]}}, "notes_on_the_results": {"notes": ["Another state ties with parallel spins, which are shown by convention.", "The magnetic order is undecided, since the lowest states are too close to rank with confidence."]}, "run_times": {"relaxation_and_ground_state": ["The learned potential PET-OMat, first guess at the structure, which DFT may not use (12 atoms): 10 s on 4 vCPUs (AMD EPYC).", "Our DFT code, r²SCAN single point, 3 runs (12 atoms, spin-polarised): from 12 s (50 k-points) to 55 s (256 k-points, light settings) on 4 vCPUs (Intel Xeon), summing to 94 s.", "Our DFT code, r²SCAN single point, 14 runs (spin-polarised): from 13 s (24 atoms, 128 k-points, light settings) to 83 s (48 atoms, 64 k-points, light settings) on 16 vCPUs, summing to 6.1 min.", "Our DFT code, r²SCAN relaxation, 4 runs (spin-polarised): from 10 s (12 atoms, 196 k-points, 4 steps) to 61 s (24 atoms, 324 k-points, 5 steps) on 16 vCPUs (AMD EPYC), summing to 2.0 min.", "Our DFT code, r²SCAN single point with band energies (12 atoms, 648 k-points, bands at 126 k-points, spin-polarised): 33 s on 16 vCPUs (AMD EPYC).", "Our DFT code, r²SCAN single point with density of states (12 atoms, 128 k-points, 1,024-point k-mesh for the density of states, spin-polarised): 18 s on 16 vCPUs (AMD EPYC).", "Our DFT code, r²SCAN+SOC single point with density of states (12 atoms, 128 k-points, 1,024-point k-mesh for the density of states): 45 s on 16 vCPUs (AMD EPYC).", "Together these used 2.7 vCPU-hours."]}}